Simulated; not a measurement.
{"formula": "ScCoSi", "space_group": "Pnma", "property": "magnetic moments under pressure", "method": {"name": "r²SCAN, from cells of slightly less and more volume with the shape and atoms relaxed, at 0 K", "program": "dft", "known_error": "In our tests of r²SCAN on three strongly magnetic metals, the net moment's fall with pressure was within 12% of the measured one in two of them, but three times too small in YFe₂, and in 29 crystals whose d ln m/d ln V was 1 or more, another meta-GGA found no magnetic order in half, and typically differed by a factor of two in the rest."}, "caution": "The crystal's structure or ground state is in some doubt; see the notes after the results.", "values": {"log_moment_slope_with_log_volume": 10.3, "hydrostatic_bulk_modulus_GPa": 125}, "structure": {"cell": {"a": 6.445, "b": 3.979, "c": 6.789}, "sites": [["Sc", "4c", 0.0106, 0.25, 0.1958], ["Co", "4c", 0.3491, 0.25, 0.9408], ["Si", "4c", 0.2048, 0.25, 0.6105]], "relaxed_in": "r²SCAN", "starting_structure": "a calculated one from the Materials Project"}, "ground_state": {"method": "r²SCAN", "program": "dft", "energy_above_hull_meV_per_atom": 0, "magnetic_order": "antiferromagnetic"}, "notes_on_the_results": {"notes": ["With 2% less and more volume (steps of 0.02 in ln V), and the shape and atoms relaxed, in the same magnetic order, the pressure changes by +2.60 and −2.41 GPa, which is a bulk modulus of 125 GPa. Each 1% of volume changes a by 0.37%, b by 0.27% and c by 0.36%.", "The integral of the spin density's size, which is 0.26 μB per atom, changes by −23.07% when squeezed and by +18.14% when stretched, so d ln m/d ln V is 10.30.", "The remaining notes are on the crystal's structure and ground state.", "DFT often gives a metal weak moments that the real one lacks, so this one's may not be real."]}, "run_times": {"this_property": ["r²SCAN relaxation in a fixed cell, 8 runs (24 atoms, 256 k-points, spin-polarised): from 65 s (2 steps) to 1.7 min (4 steps) on 16 vCPUs (AMD EPYC), summing to 11 min."]}}